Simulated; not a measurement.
{"formula": "BiIn2TaO8", "space_group": "Cmmm", "property": "phonon spectrum", "method": {"name": "harmonic phonons by finite displacements in r²SCAN", "program": "The DFT code for the forces and phonopy 4.13 for the interpolation, with our own scripts for the force constants and sums", "known_error": "In our tests of r²SCAN on insulators without moments, the highest optical frequency at Γ, without any longitudinal shift, was typically 1.3% from the measured one (91 crystals) and the entropy at 298 K 1.2% (62), with nine in ten within about 6 and 4%, but one soft polar mode was 30% too low."}, "notes": ["The force constants are from frozen waves at 6 distinct wavevectors, on a superlattice that is at least 9 Å across.", "The LO–TO splitting is from Born charges and ε∞ found by perturbation theory with r²SCAN.", "On a superlattice under 10 Å across the displacements may be off by 5% or more, since it has few of the long waves on which they rest.", "The sums over the modes are given whether or not the crystal survives to each temperature, and leave out anharmonicity and thermal expansion.", "An instability between the calculated wavevectors could be missed, as could a weak one to a uniform strain.", "The Debye temperature is that of a Debye spectrum with the same mean frequency, and can lie far from the usual one, which rests on the sound waves.", "The dispersion's lines are in the reciprocal axes of the conventional cell, and run from Γ up to the wave that doubles the primitive cell. A point with * is interpolated, which is least sure for the lowest branches, and can make a real mode imaginary. At ζ = 0 the longitudinal modes have their shift for that direction. On a superlattice under 10 Å across, a low mode with * can be off by half or more, as one was in our test of HfVGe.", "Wavevectors q are in the reciprocal axes of the conventional cell.", "The vibrations are calculated without spin–orbit coupling, which can shift them with such heavy atoms.", "The remaining notes are on the crystal's structure and ground state.", "The gap of an oxide of Zn, Cd, In or tetravalent Sn in r²SCAN is often half the real one."], "structure": {"cell": {"a": 6.755, "b": 6.977, "c": 6.535}, "sites": [["Bi", "2a", 0, 0, 0], ["In", "4l", 0, 0.5, 0.2572], ["Ta", "2d", 0, 0, 0.5], ["O", "4g", 0.3023, 0, 0], ["O", "4h", 0.2902, 0, 0.5], ["O", "8n", 0, 0.1867, 0.2633]], "relaxed_in": "r²SCAN", "starting_structure": "a calculated one from the Alexandria database"}, "values": {"has_imaginary_modes": false, "highest_frequency_cm-1": 796, "optical_frequencies_at_gamma_cm-1": [45, 96, 103, 113, 146, 153, 176, 203, 207, 227, 232, 238, 249, 264, 274, 277, 328, 361, 404, 404, 415, 485, 487, 506, 507, 517, 523, 545, 578, 597, 611, 656, 790], "frequencies_at_zone_boundary_cm-1": {"q = (1, 0, 0)": [33, 55, 55, 62, 91, 103, 140, 158, 168, 168, 178, 203, 210, 236, 241, 257, 264, 278, 296, 349, 360, 413, 418, 439, 440, 477, 486, 497, 504, 521, 523, 576, 614, 643, 715, 795], "q = (1, 0, 1/2)": [38, 62, 80, 86, 152, 155, 162, 167, 171, 178, 178, 181, 203, 207, 221, 235, 249, 292, 293, 307, 403, 405, 424, 441, 453, 469, 489, 493, 497, 507, 544, 575, 610, 674, 693, 794], "q = (0, 0, 1/2)": [41, 63, 75, 78, 151, 156, 163, 165, 173, 177, 179, 180, 188, 193, 202, 216, 259, 271, 307, 351, 370, 416, 456, 475, 479, 490, 516, 518, 526, 539, 577, 584, 613, 633, 671, 788], "q = (1/2, 1/2, 0)": [48, 61, 103, 107, 113, 120, 125, 140, 145, 166, 184, 190, 225, 227, 246, 260, 265, 274, 316, 320, 345, 400, 413, 434, 460, 461, 476, 478, 498, 578, 587, 603, 611, 655, 725, 771], "q = (1/2, 1/2, 1/2)": [95, 96, 106, 116, 116, 119, 145, 152, 173, 177, 193, 196, 205, 208, 214, 228, 269, 281, 288, 324, 378, 386, 410, 426, 442, 467, 484, 490, 523, 568, 592, 603, 607, 687, 695, 767]}, "dispersion_cm-1": {"(ζ, 0, 0)": {"ζ = 0": [0, 0, 0, 45, 96, 103, 113, 146, 154, 176, 207, 227, 232, 235, 238, 249, 265, 274, 328, 332, 361, 404, 404, 415, 485, 487, 507, 517, 523, 535, 545, 597, 611, 656, 722, 790], "ζ = 1/2*": [46, 51, 57, 106, 113, 127, 141, 145, 154, 165, 188, 191, 218, 238, 248, 254, 265, 276, 313, 333, 337, 407, 420, 430, 456, 469, 484, 496, 517, 523, 582, 605, 608, 656, 733, 775], "ζ = 1": [33, 55, 55, 62, 91, 103, 140, 158, 168, 168, 178, 203, 210, 236, 241, 257, 264, 278, 296, 349, 360, 413, 418, 439, 440, 477, 486, 497, 504, 521, 523, 576, 614, 643, 715, 795]}, "(0, ζ, 0)": {"ζ = 0": [0, 0, 0, 49, 96, 103, 113, 146, 153, 196, 203, 213, 232, 238, 249, 265, 274, 277, 294, 328, 361, 404, 405, 415, 487, 506, 507, 517, 523, 545, 578, 597, 611, 621, 656, 790], "ζ = 1/2*": [41, 52, 53, 96, 102, 116, 119, 139, 158, 162, 177, 207, 218, 249, 252, 253, 271, 281, 288, 345, 354, 399, 415, 416, 455, 480, 502, 513, 515, 532, 568, 578, 593, 652, 693, 796], "ζ = 1": [33, 55, 55, 62, 91, 103, 140, 158, 168, 168, 178, 203, 210, 236, 241, 257, 264, 278, 296, 349, 360, 413, 418, 439, 440, 477, 486, 497, 504, 521, 523, 576, 614, 643, 715, 795]}, "(0, 0, ζ)": {"ζ = 0": [0, 0, 0, 45, 103, 113, 117, 146, 153, 176, 203, 207, 227, 234, 238, 249, 265, 274, 277, 361, 404, 404, 415, 485, 486, 506, 507, 516, 523, 545, 571, 578, 611, 643, 656, 790], "ζ = 1/4*": [31, 42, 54, 86, 101, 119, 144, 153, 165, 177, 197, 200, 204, 215, 221, 235, 267, 274, 291, 357, 383, 414, 432, 481, 488, 492, 515, 516, 533, 533, 578, 579, 612, 637, 665, 789], "ζ = 1/2": [41, 63, 75, 78, 151, 156, 163, 165, 173, 177, 179, 180, 188, 193, 202, 216, 259, 271, 307, 351, 370, 416, 456, 475, 479, 490, 516, 518, 526, 539, 577, 584, 613, 633, 671, 788]}}, "density_of_states": {"bin_width_cm-1": 40, "percent_of_modes": [0, 6, 8, 9, 10, 8, 9, 4, 3, 3, 7, 6, 8, 3, 6, 3, 3, 2, 0, 3]}, "mean_frequency_cm-1": 337, "mean_frequency_by_element_cm-1": {"Bi": 151, "In": 176, "Ta": 155, "O": 424}, "debye_temperature_of_the_mean_frequency_K": 647, "widest_gap_cm-1": 31, "branch_groups": [{"branches": 35, "range_cm-1": [0, 736], "kinetic_energy_percent": {"O": 66, "In": 17}}, {"branches": 1, "range_cm-1": [767, 796], "kinetic_energy_percent": {"O": 99}}], "zero_point_energy_meV_per_atom": 62.7, "vibrational_free_energy_meV_per_atom": {"50 K": 62, "100 K": 61, "200 K": 50, "298 K": 32, "600 K": -61, "1000 K": -239}, "vibrational_entropy_J_per_K_mol_atoms": {"50 K": 1.7, "100 K": 5.8, "200 K": 14.2, "298 K": 21.3, "600 K": 36.5, "1000 K": 48.7}, "isochoric_heat_capacity_J_per_K_mol_atoms": {"50 K": 3.5, "100 K": 8.7, "200 K": 15.7, "298 K": 19.5, "600 K": 23.3, "1000 K": 24.3}, "isochoric_specific_heat_at_298_K_J_per_g_K": 0.313, "mean_on_site_force_constant_N_per_m": {"Bi": 428, "In": 267, "Ta": 383, "O": 199}, "rms_displacement_along_one_axis_at_298_K_Å": {"Bi": 0.067, "In": 0.066, "Ta": 0.073, "O": 0.084}, "rms_displacement_along_one_axis_at_0_K_Å": {"Bi": 0.028, "In": 0.032, "Ta": 0.03, "O": 0.057}, "rms_displacement_by_axis_at_298_K_Å": {"Bi": {"a": 0.054, "b": 0.086, "c": 0.055}, "In": {"a": 0.069, "b": 0.071, "c": 0.056}, "Ta": {"a": 0.055, "b": 0.098, "c": 0.058}, "O": {"a": 0.082, "b": 0.097, "c": 0.071}}}, "ground_state": {"method": "r²SCAN", "program": "dft", "energy_above_hull_meV_per_atom": 69, "magnetic_order": "none"}, "notes_on_the_results": {"notes": ["The optical frequencies at Γ are without the shift of the longitudinal modes, which takes none above the highest.", "The zone's boundary is listed only where a wave doubles the cell. The softest mode there has 44% of its kinetic energy on Bi, 43% on Ta and 13% on O, and moves the atoms mostly along b."]}, "run_times": {"this_property": ["r²SCAN single point (12 atoms, 432 k-points): 41 s on 4 vCPUs (Intel Xeon).", "r²SCAN single point, 54 runs: from 21 s (12 atoms, 432 k-points) to 85 s (24 atoms, 6×6×6 k-mesh) on 16 vCPUs, summing to 48 min.", "r²SCAN DFPT permittivity and Born charges with their ground state (12 atoms, 256 k-points, further k-points of its own for the field's response): 2.4 min on 16 vCPUs (Intel Xeon).", "phonopy, phonon spectrum and thermal properties from given force constants (12 atoms): 2 s on 4 vCPUs (AMD EPYC).", "phonopy, phonon density of states from given force constants (12 atoms): 2 s on 4 vCPUs (AMD EPYC).", "phonopy, phonon dispersion from given force constants (12 atoms): 1 s on 4 vCPUs (AMD EPYC).", "Together these used 13 vCPU-hours."]}}